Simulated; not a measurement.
{"formula": "NiPd4", "space_group": "I4/mmm", "property": "Bader charges", "method": {"name": "r²SCAN, with Bader's analysis of the density", "program": "our DFT code", "known_error": "In our tests on over 100 crystals, our DFT code's and VASP's mean charges of an element differed by 0.01 e in the median, and by about 0.3 e at most, in perchlorates, where our DFT code's match a calculation with all the electrons."}, "notes": ["Sites are numbered by element in the order of the structure's list, and are given only where an element's atoms differ by 0.05 e or more.", "A Bader charge is not an oxidation state: in a salt it's usually smaller, and in an alloy it also counts how the atoms share the space.", "Our own script averages the atoms' charges, and gives any maximum of the density on a bond between two like atoms of a non-metal or metalloid to those atoms.", "Electrons between the atoms, as in an electride, count as an atom's unless the density has a maximum there.", "The remaining notes are on the crystal's structure and ground state.", "r²SCAN can give a metal moments that are too large, or that the real one lacks, and can choose the wrong order."], "values": {"mean_charges_e": {"Ni": 0.35, "Pd": -0.09}, "charges_of_unlike_sites_e": {"Pd1": -0.03, "Pd2": -0.15}, "mean_basin_volumes_Å3": {"Ni": 10.5, "Pd": 15.1}}, "structure": {"cell": {"a": 2.746, "c": 18.782}, "sites": [["Ni", "2a", 0, 0, 0], ["Pd", "4e", 0, 0, 0.1968], ["Pd", "4e", 0, 0, 0.4103]], "relaxed_in": "r²SCAN", "starting_structure": "a calculated one from the Alexandria database"}, "ground_state": {"method": "r²SCAN", "program": "our DFT code", "energy_above_hull_meV_per_atom": 2, "magnetic_order": "ferromagnetic"}, "run_times": {"this_property": ["Our DFT code, r²SCAN single point with Bader charges (5 atoms, 1,600 k-points, spin-polarised): 47 s on 4 vCPUs (AMD EPYC)."]}}